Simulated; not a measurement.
{"material": "amorphous SiO₂/largely crystalline HfO₂ with an oxide layer of 50% Ga and 50% Sn, at 3.6×10¹⁴ cations/cm²", "family": "thinner and thicker dipole layers between amorphous silica and largely crystalline hafnia", "design": {"dopant": "Sn", "codopant": "Ga", "share": 50, "cations": 4}, "added_cations_1e14_per_cm2": {"Ga": 1.81, "Sn": 1.81}, "method": "Learned potentials made this structure. NEP89 quenched the two films, and PET-MAD relaxed them, and then, with every mass set to 25 u, melted the middle of the stack at 5000 K, held it at 3200 K for 4.5 ps, cooled it to 1400 K in 9 ps and then to 100 K, and relaxed it. r²SCAN at 500 eV (PAW, Γ point, dipole correction) then relaxed it for up to 12 steps, towards 0.12 eV/Å. Atoms tagged 0 stayed where the potentials put them, and those tagged 2 moved as one body. The undoped stacks' and crystalline oxides' values were calculated beforehand in the DFT code, with the same PAW files. A threshold shift is the vacuum step of a blank, which is the same stack with a layer of HfO₂, less this stack's. The blank's layer has as many cations as this one. What HSE06 adds to the blank is taken from a blank with eight. No cell was tested for whether bonds still join the silica to the hafnia.", "check_against_measurements": "At this dose the method failed its check. With La, Al and Y, mean shifts from the blank were 0.165 V off, where predicting no shift gives 0.166, though the three came out in the measured order. From the stack with no layer, which wasn't the check's zero, they were 0.05 V off. The measured values were interpolated or scaled from other doses, and the other elements and quantities are unchecked at this one. No measured shift was compared for Ga. No measured shift was compared for Sn.", "limits": "There is no silicon channel, gate metal or fixed charge, and the layer was put at the interface by hand. The potentials have no explicit long-range electrostatics. PET-MAD's energies favour large dipoles more than r²SCAN's do, so it probably exaggerates differences between layers. The slab's free faces can set its gap. The melt's height is fixed by an assumed volume for each oxide, which the added thickness mostly repeats.", "note": "This is one small glass. Its step scatters from glass to glass by 0.6 to 1.2 V, depending on the layer, so only the mean of many is a prediction. A state's shares are as the DFT code divides it among the atoms, and another division would give other shares.", "zero_of_the_shifts": "The blank only adds HfO₂ to HfO₂, which should shift nothing, yet its vacuum step lies 0.21 ± 0.05 V from that of the stack with no layer, for an unknown cause. So the zero of these shifts is unsure by about that much, and those from the blank were mostly more negative than the measured ones.", "threshold_shift_of_all_cells_V": {"mean": 0.028, "standard_error": 0.079, "cells": 119, "mean_from_the_stack_with_no_layer": 0.277}, "r2SCAN": {"vacuum_step_hafnia_less_silica_eV": -1.569, "slab_gap_eV": 3.098, "highest_filled_state_shares": {"O": 0.96, "Si": 0.02, "Hf": 0.02, "Ga": 0.01, "Sn": 0.0}, "lowest_empty_state_shares": {"O": 0.53, "Si": 0.04, "Hf": 0.06, "Ga": 0.02, "Sn": 0.35}, "threshold_shift_V": 0.189, "largest_force_left_eV_per_angstrom": 0.468, "dopants": {"Ga": {"effective_coordination_number": 3.56, "oxygen_bond_angstrom": 1.837, "share_of_its_oxygens_on_Si": 0.43, "share_of_its_oxygens_on_Hf": 0.43}, "Sn": {"effective_coordination_number": 3.96, "oxygen_bond_angstrom": 1.961, "share_of_its_oxygens_on_Si": 0.62, "share_of_its_oxygens_on_Hf": 0.25}}, "Si_O_Si_bridges": 40, "oxygens_on_one_Si": 16, "O_O_bonds": 0}, "structure_from_the_learned_potentials": {"cell_angstrom": [10.5, 10.5, 28.0], "elements": "O O Si O O O O O O O Si O O O Si Si O O Si Si O O Si Si O O Si O Si Si O Si Si Si Si Si O Si Si O Si O Si O O O O O Si O O O O O O Si O O O O O O O Si O O Si O O O O O Hf O O Hf O O O O O Hf Hf Hf O Hf O O O O Hf O O O Hf O O Hf Hf O O O O O O O Hf O O O Hf Hf Hf O O O O O O O O Hf O O O Hf Hf Hf O Hf O Hf O O Hf O O O O Hf Hf Hf O O O O Ga O O O Sn Ga O O Sn", "tags": "01011101001011010000100101111100011100000000010100001111011111011111100021121221221111222221221111221121121221112112212122112112122221121122122111111111111", "positions_angstrom": [[8.918, 8.432, 8.445], [3.443, 0.451, 12.309], [9.775, 1.052, 7.211], [8.071, 10.135, 10.114], [9.029, 7.909, 10.945], [5.792, 0.292, 11.078], [4.837, 8.443, 8.043], [9.528, 9.108, 13.455], [6.283, 1.078, 8.659], [0.777, 1.049, 6.624], [5.216, 7.15, 11.637], [5.702, 6.305, 5.614], [0.354, 9.632, 10.009], [5.057, 6.779, 10.06], [7.134, 6.383, 6.487], [5.743, 8.974, 15.302], [3.78, 4.45, 5.36], [2.109, 9.531, 5.499], [1.842, 8.138, 6.34], [5.511, 2.351, 8.013], [0.789, 8.425, 16.844], [2.535, 3.349, 7.313], [4.111, 5.93, 6.01], [8.784, 3.729, 10.555], [6.579, 3.515, 7.79], [9.838, 6.523, 12.989], [0.623, 0.814, 9.986], [2.025, 4.912, 12.373], [10.109, 7.71, 14.068], [9.319, 9.096, 9.835], [4.159, 5.885, 7.634], [8.142, 3.76, 7.512], [2.794, 3.078, 8.882], [9.358, 2.829, 15.552], [1.161, 4.656, 11.0], [9.477, 6.392, 11.438], [8.94, 2.442, 6.912], [2.239, 0.499, 6.197], [9.228, 8.556, 6.854], [8.087, 7.658, 6.085], [5.133, 6.892, 8.477], [8.111, 5.044, 6.487], [3.501, 2.99, 6.049], [4.367, 2.756, 9.082], [4.866, 2.257, 6.539], [0.399, 1.13, 11.547], [2.849, 6.98, 5.691], [7.788, 2.378, 10.626], [3.508, 9.333, 8.372], [3.264, 0.193, 7.478], [6.653, 6.576, 8.029], [2.259, 8.384, 7.909], [6.727, 7.494, 12.14], [0.353, 6.03, 10.633], [10.376, 3.576, 11.006], [4.322, 10.07, 11.301], [0.204, 7.961, 6.397], [2.224, 4.269, 9.825], [8.031, 0.598, 12.446], [4.542, 5.837, 12.304], [4.443, 8.564, 11.897], [6.109, 9.73, 16.772], [8.663, 4.085, 9.023], [7.043, 0.92, 10.188], [3.542, 9.863, 9.888], [8.394, 5.156, 11.283], [3.51, 4.87, 13.132], [1.871, 1.737, 9.412], [8.689, 4.289, 15.833], [9.102, 10.183, 6.602], [2.8, 1.732, 5.266], [9.939, 0.973, 8.831], [10.264, 7.966, 22.307], [5.002, 10.348, 19.062], [1.505, 5.141, 19.123], [6.763, 2.718, 22.31], [4.973, 4.651, 19.117], [1.516, 4.011, 22.681], [3.264, 1.243, 20.92], [5.096, 7.73, 18.65], [10.262, 9.217, 20.724], [3.264, 2.717, 22.307], [4.962, 1.004, 17.128], [10.339, 9.131, 18.506], [6.684, 9.606, 14.225], [8.436, 6.125, 16.7], [8.514, 1.572, 22.734], [3.264, 6.494, 20.922], [6.765, 6.493, 20.921], [8.512, 9.261, 22.682], [8.514, 5.381, 21.209], [8.341, 10.32, 18.999], [10.264, 6.495, 20.918], [1.512, 1.57, 22.732], [2.32, 9.104, 15.457], [8.318, 1.661, 15.998], [0.157, 2.814, 16.657], [10.251, 3.943, 18.516], [3.264, 7.967, 22.309], [5.013, 1.571, 22.733], [1.502, 10.402, 19.075], [10.225, 0.26, 17.34], [10.263, 1.244, 20.921], [3.118, 10.234, 17.164], [9.175, 7.258, 15.314], [5.014, 6.821, 22.734], [4.68, 6.082, 16.273], [6.763, 9.216, 20.725], [10.263, 3.968, 20.727], [8.68, 2.703, 18.714], [6.721, 8.87, 18.608], [1.523, 1.246, 17.412], [6.765, 7.966, 22.308], [1.2, 7.944, 14.297], [8.478, 5.181, 18.959], [5.009, 4.012, 22.682], [8.51, 4.013, 22.684], [3.254, 7.623, 16.763], [6.764, 1.244, 20.922], [6.286, 2.168, 17.935], [8.516, 6.82, 22.734], [5.014, 0.13, 21.209], [8.416, 7.88, 18.044], [2.017, 0.67, 15.069], [3.263, 3.967, 20.724], [3.126, 3.84, 18.68], [6.83, 3.948, 18.59], [1.512, 0.131, 21.206], [6.453, 5.254, 17.012], [5.013, 5.381, 21.209], [5.013, 9.261, 22.682], [8.512, 0.132, 21.208], [6.763, 3.966, 20.726], [3.413, 2.296, 17.437], [3.423, 8.889, 18.678], [1.512, 9.261, 22.68], [3.072, 5.147, 17.183], [10.351, 5.651, 17.264], [3.264, 9.215, 20.724], [10.264, 2.717, 22.31], [1.59, 6.566, 17.542], [1.513, 5.381, 21.209], [1.512, 6.821, 22.734], [1.36, 2.64, 18.858], [3.816, 3.275, 13.174], [6.038, 7.42, 15.648], [8.556, 1.177, 17.714], [4.966, 1.414, 15.223], [1.647, 7.808, 19.078], [3.762, 5.458, 14.644], [3.519, 1.494, 13.951], [9.655, 1.212, 12.844], [9.898, 2.51, 14.054], [4.194, 9.157, 14.834], [7.701, 9.171, 12.648]]}, "structure_after_r2SCAN": {"cell_angstrom": [10.5, 10.5, 28.0], "elements": "O O Si O O O O O O O Si O O O Si Si O O Si Si O O Si Si O O Si O Si Si O Si Si Si Si Si O Si Si O Si O Si O O O O O Si O O O O O O Si O O O O O O O Si O O Si O O O O O Hf O O Hf O O O O O Hf Hf Hf O Hf O O O O Hf O O O Hf O O Hf Hf O O O O O O O Hf O O O Hf Hf Hf O O O O O O O O Hf O O O Hf Hf Hf O Hf O Hf O O Hf O O O O Hf Hf Hf O O O O Ga O O O Sn Ga O O Sn", "tags": "01011101001011010000100101111100011100000000010100001111011111011111100021121221221111222221221111221121121221112112212122112112122221121122122111111111111", "positions_angstrom": [[8.918, 8.432, 8.445], [3.346, 0.433, 12.136], [9.775, 1.052, 7.211], [8.059, 10.161, 10.09], [8.92, 7.886, 10.975], [5.765, 0.238, 11.072], [4.837, 8.443, 8.043], [9.356, 8.761, 13.728], [6.283, 1.078, 8.659], [0.777, 1.049, 6.624], [5.123, 7.059, 11.653], [5.702, 6.305, 5.614], [0.284, 9.642, 10.09], [5.034, 6.717, 10.063], [7.134, 6.383, 6.487], [5.068, 8.833, 15.272], [3.78, 4.45, 5.36], [2.109, 9.531, 5.499], [1.842, 8.138, 6.34], [5.511, 2.351, 8.013], [-0.142, 8.512, 16.703], [2.535, 3.349, 7.313], [4.111, 5.93, 6.01], [8.682, 3.678, 10.549], [6.579, 3.515, 7.79], [9.632, 6.282, 12.939], [0.584, 0.819, 10.025], [1.814, 4.997, 12.272], [9.622, 7.234, 14.23], [9.254, 9.08, 9.874], [4.159, 5.885, 7.634], [8.142, 3.76, 7.512], [2.794, 3.078, 8.882], [8.582, 2.732, 15.496], [1.009, 4.662, 10.894], [9.29, 6.329, 11.374], [8.94, 2.442, 6.912], [2.239, 0.499, 6.197], [9.228, 8.556, 6.854], [8.087, 7.658, 6.085], [5.133, 6.892, 8.477], [8.111, 5.044, 6.487], [3.501, 2.99, 6.049], [4.367, 2.756, 9.082], [4.866, 2.257, 6.539], [0.329, 1.16, 11.598], [2.849, 6.98, 5.691], [7.736, 2.306, 10.673], [3.508, 9.333, 8.372], [3.264, 0.193, 7.478], [6.653, 6.576, 8.029], [2.259, 8.384, 7.909], [6.636, 7.337, 12.217], [0.154, 6.006, 10.526], [10.277, 3.55, 10.991], [4.305, 10.012, 11.274], [0.204, 7.961, 6.397], [2.135, 4.272, 9.773], [8.028, 0.314, 12.604], [4.37, 5.784, 12.335], [4.405, 8.507, 11.889], [5.239, 9.685, 16.708], [8.663, 4.085, 9.023], [6.994, 0.872, 10.171], [3.52, 9.804, 9.878], [8.204, 5.097, 11.222], [3.234, 4.852, 13.083], [1.861, 1.73, 9.462], [7.838, 4.157, 15.755], [9.102, 10.183, 6.602], [2.8, 1.732, 5.266], [9.939, 0.973, 8.831], [9.268, 7.828, 22.212], [3.973, 10.233, 18.937], [0.552, 5.085, 18.968], [5.768, 2.58, 22.214], [4.002, 4.554, 19.004], [0.521, 3.873, 22.586], [2.268, 1.104, 20.825], [4.153, 7.613, 18.574], [9.266, 9.079, 20.628], [2.268, 2.578, 22.212], [3.993, 0.894, 17.083], [9.346, 8.977, 18.379], [6.113, 9.406, 14.233], [7.442, 5.985, 16.579], [7.518, 1.434, 22.639], [2.268, 6.355, 20.827], [5.769, 6.354, 20.826], [7.516, 9.123, 22.586], [7.518, 5.242, 21.114], [7.291, 10.232, 18.918], [9.269, 6.357, 20.823], [0.517, 1.432, 22.637], [1.577, 8.988, 15.309], [7.549, 1.538, 15.853], [-0.704, 2.76, 16.689], [9.292, 3.894, 18.454], [2.268, 7.829, 22.214], [4.018, 1.432, 22.638], [0.637, 10.265, 19.018], [9.252, 0.24, 17.424], [9.267, 1.106, 20.826], [2.099, 10.165, 16.937], [8.306, 6.912, 15.096], [4.019, 6.682, 22.638], [3.856, 6.07, 16.348], [5.767, 9.078, 20.63], [9.267, 3.83, 20.632], [7.726, 2.619, 18.61], [5.77, 8.736, 18.515], [0.544, 1.182, 17.537], [5.769, 7.827, 22.213], [0.599, 7.134, 14.907], [7.484, 5.071, 18.884], [4.014, 3.873, 22.587], [7.514, 3.874, 22.588], [2.411, 7.617, 16.772], [5.768, 1.105, 20.827], [5.417, 1.998, 17.808], [7.52, 6.682, 22.639], [4.018, -0.008, 21.114], [7.51, 7.794, 17.933], [1.316, 0.311, 14.355], [2.268, 3.829, 20.629], [2.148, 3.819, 18.566], [5.883, 3.79, 18.527], [0.517, -0.007, 21.111], [5.533, 5.05, 16.941], [4.018, 5.243, 21.114], [4.017, 9.123, 22.587], [7.516, -0.006, 21.114], [5.768, 3.828, 20.631], [2.45, 2.181, 17.448], [2.398, 8.789, 18.563], [0.516, 9.123, 22.585], [2.148, 5.091, 17.007], [9.348, 5.618, 17.223], [2.268, 9.077, 20.629], [9.268, 2.578, 22.214], [0.618, 6.516, 17.208], [0.517, 5.243, 21.114], [0.517, 6.682, 22.639], [0.411, 2.567, 18.923], [3.431, 3.237, 13.13], [5.417, 7.323, 15.8], [7.524, 1.09, 17.609], [4.053, 1.243, 15.182], [0.62, 7.686, 18.855], [3.315, 5.448, 14.602], [2.869, 1.435, 13.69], [9.595, 1.112, 12.922], [9.387, 2.467, 14.098], [3.507, 8.861, 14.793], [7.52, 8.974, 12.946]]}, "run_times": ["melt and quench of 2 cells with the learned potential PET-MAD, 64 runs (155 atoms): 1,915 to 4,981 s each on 4 vCPUs (AMD EPYC, Intel Xeon).", "r²SCAN relaxation, 128 runs (155 atoms): 108 to 999 s each on 16 vCPUs (AMD EPYC, Intel Xeon).", "HSE06 single point, 4 runs (155 atoms): 549 to 798 s each on 16 vCPUs (AMD EPYC, Intel Xeon)."]}